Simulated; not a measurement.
{"film": "amorphous Ga–Zn oxide (Ga:Zn = 1:1)", "defect": "one added H", "method": "Plane-wave PAW DFT in VASP 6.6.1, with the potentials In_d, Ga_d_GW, Zn, O and H, at 450 eV, in a periodic amorphous cell of about 72 metal atoms, made self-consistent at the one k-point (¼, ¼, ¼). Each run begins with a rough one in PBEsol, which in a charged cell gives a BRMIX warning, as it starts from neutral atoms. Every run is a single point at a structure that r²SCAN relaxed in our DFT code, in a cell that a learned potential had quenched. A defect's structure is a minimum from a search about one site. It needn't be the lowest there, nor its charge the stable one. The cell has one defect for about 100 O, and a uniform background cancels any charge. Its O are matched to the perfect film's by the least movement, which also names any vacant site, and a distance from the defect is from the nearest of that site and its H. r²SCAN and LAK are meta-GGAs, and HSE06 is a screened hybrid. A shift is a core electron's binding energy, as XPS sees it, less its element's mean in the perfect cell. An initial-state shift has no hole, and is that of the depth of r²SCAN's 1s level, for the metals too. A shift with the hole comes from the cost in total energy of taking an electron from one atom's O 1s, In 3d, Ga 2p or Zn 2p shell and out of the cell, while the valence electrons relax, without spin, and the atoms and the other core electrons are held. That cost less the 1s level's depth is set against its mean over eight O, or two atoms of that metal, drawn at random from the perfect cell, and the difference is added to the initial-state shift. A defect's cell is aligned with the perfect one on the levels of the half of the atoms that lie furthest from the defect. The atoms described are any hydroxyl's O, the nearest metal to any H on metal and, where electrons are trapped, the nearby metal or pair of metals whose spheres gain most s electrons in r²SCAN. Beside an H, those must also match the metals that hold the electrons in our DFT code. If that leaves no O or no metal, the most changed one is added, which is that within 4 Å whose 1s level the defect moves most, up or down. In, Ga and Zn count as bonded to O within 2.65, 2.35 and 2.5 Å, and to H within 2.45, 2.2 and 2.25, and H to O within 1.3.", "film's_making": "The film is modelled by 8 cubic, periodic and stoichiometric cells of 162 atoms, with no surface and no hydrogen of their own. A learned potential cooled each from a melt, at 10 K/ps from 1,900 to 700 K, at no pressure. r²SCAN relaxed the cells to zero pressure, though a cube keeps a shear stress of about 1 GPa, and aged them: it put a vacancy (neutral, and +2) or a proton at each O, or a hydride beside each metal atom, relaxed, undid that and relaxed again, and kept any form that was over 0.04 eV lower with no O–O or metal–metal bond. A wider search can still find lower ones. A sputtered or ALD film isn't made so, and its structure may differ.", "known_errors": "An initial-state shift can have the wrong sign beside a defect: in our first 450 or so defects, r²SCAN's hole added 0.4 to 1.0 eV at a hydroxyl, and took 0.3 to 1.0 eV from a metal with trapped electrons, 0.2 ± 0.1 from a hydride's metal and 0.1 ± 0.2 from an O beside a vacancy. Beside a charged defect that was alone, with no free carriers, the shifts would be roughly 0.2 eV higher for each positive charge and lower for each negative one, which can be 100% of them, and that isn't added. The few drawn atoms leave the zero of the shifts with a hole unsure by about 0.04 eV, or 8% of a shift of 0.5 eV. In five defects' cells, a cutoff of 600 eV or four k-points moved r²SCAN's shifts by at most 0.01 eV, or 2% of their mean size. Between gases, such shifts were within about 5% of those of PySCF with all electrons, though each metal had only two or three gases. No larger cell was tried, and no second code has repeated a film.", "lab_check": "Against hydroxyls' measured O 1s shifts in eight crystalline hydroxides and oxyhydroxides, r²SCAN's were 14% (0.16 eV) off on average, mostly too small, which passes our bar of 25%. LAK's and HSE06's were 12% off. In amorphous InGaZnO₄, ZnGa₂O₄ and ZnAl₂O₄, seven separations of O 1s from a metal's line, less the same in that metal's own oxide, were 92% (0.23 eV) off in r²SCAN, which misses that bar, though the sources themselves scatter by 0.1 to 0.3 eV. The shifts of metal–metal bonds in GaSe and InSe had the right sign and were 33% too small, but are too few for a test. No shift at a vacancy or a hydride was checked.", "series": "XPS shifts: added H atoms in amorphous Ga–Zn oxide (Ga:Zn = 1:1)", "cell": {"name": "cell 7, site 87", "atoms_with_no_defect": "Ga36 Zn36 O90", "side_Å": 12.69, "film's_density_g/cm³": 5.17}, "charge": "+1", "hydrogen_is": "a hydroxyl", "atoms_within_4_Å_of_the_defect_or_described_below,_by_their_numbers_in_this_cell,_xyz_in_Å": "H 162: 0.00 0.00 0.00; O 115: 0.68 0.47 0.50; Ga 32: 1.30 -0.56 1.95; Zn 51: 2.13 0.87 -0.83; O 104: 1.77 -0.85 -1.90; O 149: -1.97 -0.93 1.84; O 113: -2.57 1.25 -0.29; Ga 16: -2.54 0.77 1.46; Zn 63: -2.25 0.43 -2.03; O 117: -1.07 -0.70 -2.90; O 138: 1.33 -2.34 1.80; O 83: -1.27 -2.98 -0.33; O 98: -1.42 2.05 2.30; O 87: 1.53 2.04 -2.28; Zn 44: 0.17 3.12 -1.62; Ga 4: 0.66 -1.04 -3.32; Ga 14: -2.56 -2.40 0.83; O 121: 2.97 0.26 2.06; Zn 59: 0.20 -3.56 0.75; Zn 50: -1.45 -2.45 -2.29; O 161: 0.70 -0.03 3.61; Ga 15: 0.00 3.18 1.88; O 103: -1.55 2.44 -2.34; O 122: -0.20 3.76 0.15", "atoms": [{"line": "O 1s of atom 115", "is": "a hydroxyl's O", "neighbours_(and_how_many_O_each_metal_has)": "Ga at 1.88 Å (4 O), Zn at 2.00 Å (5 O); H at 0.966 Å", "from_the_defect_Å": 0.97, "in_the_perfect_film": "Ga at 1.86 Å (4 O), Ga at 1.90 Å (4 O), Zn at 1.93 Å (4 O)", "moved_from_there_Å": 0.27, "initial-state_shift_in_r²SCAN_eV": 1.12, "of_which_the_change_from_the_perfect_film_eV": 0.99, "shift_with_the_hole_eV": {"r²SCAN": 1.96, "LAK": 2.1, "HSE06": 2.01}}, {"line": "Ga 2p of atom 15", "is": "the most changed metal within 4 Å", "neighbours": "O at 1.83, 1.85, 1.86 and 1.98 Å; nearest metal Zn at 3.01 Å", "from_the_defect_Å": 3.7, "in_the_perfect_film": "O at 1.83, 1.86, 1.87 and 1.90 Å; nearest metal Zn at 2.99 Å", "moved_from_there_Å": 0.98, "initial-state_shift_in_r²SCAN_eV": 0.34, "of_which_the_change_from_the_perfect_film_eV": 0.32, "shift_with_the_hole_eV": {"r²SCAN": 0.27, "LAK": 0.29, "HSE06": 0.29}}], "other_atoms_within_4_Å": {"columns": "the atom (and its neighbours), its distance from the defect in Å, its initial-state shift in r²SCAN, and the change in that from the perfect film, in eV", "rows": ["Ga 32 (4 O) 2.41 -0.02 0.20", "Zn 51 (5 O, was 4 O) 2.44 -0.23 0.00", "O 104 (Ga2Zn) 2.74 -0.57 -0.22", "O 149 (Ga2Zn) 2.86 0.22 0.07", "O 113 (Ga2Zn) 2.87 -0.01 0.02", "Ga 16 (4 O) 3.02 0.10 0.06", "Zn 63 (4 O) 3.06 0.04 0.00", "O 117 (GaZn2) 3.17 -0.03 -0.01", "O 138 (GaZn2) 3.24 -0.31 0.09", "O 83 (GaZn3) 3.26 0.25 -0.02", "O 98 (Ga2Zn) 3.39 0.24 0.11", "O 87 (GaZn2) 3.42 -0.12 0.01", "Zn 44 (4 O) 3.52 0.11 0.08", "Ga 4 (4 O) 3.54 -0.05 -0.11", "Ga 14 (4 O) 3.60 -0.23 0.01", "O 121 (Ga3) 3.62 0.17 0.24", "Zn 59 (4 O) 3.65 -0.41 0.05", "Zn 50 (4 O) 3.65 0.37 -0.01", "O 161 (Ga2Zn2) 3.68 0.12 0.23", "O 103 (Ga2Zn2) 3.72 0.60 -0.03", "O 122 (Ga2Zn) 3.76 0.18 0.07"]}, "initial-state_shifts_in_r²SCAN_of_the_cell's_89_O_other_than_a_hydroxyl's": {"mean_change_from_the_perfect_film_of_the_12_within_4_Å_eV": 0.05, "greatest_eV": {"here": 0.87, "at_the_same_sites_in_the_perfect_film": 0.78}, "number_over_+0.8_eV": {"here": 1, "at_the_same_sites_in_the_perfect_film": 0}}, "rough_addition_to_the_shifts_beside_the_defect_if_it_were_alone,_with_no_background_or_free_carriers,_as_a_point_charge_in_the_film's_calculated_static_permittivity_eV": 0.24, "mean_seconds_for_one_hole_on_16_vCPUs,_with_the_last_two_starting_from_r²SCAN's_orbitals": {"the start in PBEsol": 306, "r²SCAN": 397, "LAK": 656, "HSE06": 3812}, "run_times": ["r²SCAN ground state, with core levels and field gradients, in VASP, 2 runs (162 to 163 atoms): 481 to 645 s each on 16 vCPUs (AMD EPYC, Intel Xeon).", "single points with a core hole in r²SCAN, then LAK, then HSE06, in VASP, 2 runs (163 atoms): 4,500 to 5,847 s each on 16 vCPUs (AMD EPYC, Intel Xeon).", "LAK ground state, with core levels and field gradients, in VASP (163 atoms): 432 s on 16 vCPUs (Intel Xeon).", "HSE06 ground state, with core levels and field gradients, in VASP (163 atoms): 3,748 s on 16 vCPUs (AMD EPYC)."]}